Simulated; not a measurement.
{"formula": "CaCuO2", "space_group": "P4/mmm", "property": "magnetic ordering temperature, exchange couplings and magnons", "method": {"name": "r²SCAN linear response, with a classical Monte Carlo", "program": "The DFT code and UppASD 6.0.2"}, "notes": ["These values belong to the calculated collinear order, which may well not be the real one, and another order would have others.", "The spins are turned slightly, with all the electrons free to relax, and the energy is mapped on E = −Σ J e·e over pairs of unit vectors, so a positive J favours parallel spins.", "The Curie–Weiss temperature is much rougher than an ordering temperature, and can have the wrong sign where couplings compete.", "A coupling's neighbours are the number of such pairs that an atom of its first site has, on average.", "With the same couplings, quantum spins S would have mean-field and Curie–Weiss temperatures (S + 1)/S times as large as these classical ones.", "The remaining notes are on the crystal's structure and ground state.", "A non-collinear magnetic order, of which none was calculated, may be lower.", "r²SCAN can choose the wrong magnetic order, or give one to a crystal that really has none."], "caution": "Some of these results are doubtful; see the notes after them.", "values": {"neel_temperature_K": 265, "mean_field_temperature_K": 417, "curie_weiss_temperature_K": -370, "model_keeps_the_order": true, "magnon_bandwidth_meV": 582, "fastest_magnon_speed_km_per_s": 170, "slowest_magnon_speed_km_per_s": 38, "mean_spins_with_what_they_induce_μB": {"Cu": 0.57}, "chief_couplings": [{"pair": "Cu–Cu", "distance_Å": 3.16, "neighbours": 2, "spins": "opposed", "J_meV": -1.0}, {"pair": "Cu–Cu", "distance_Å": 3.83, "neighbours": 4, "spins": "opposed", "J_meV": -21.0}, {"pair": "Cu–Cu", "distance_Å": 4.97, "neighbours": 8, "spins": "parallel", "J_meV": 0.2}, {"pair": "Cu–Cu", "distance_Å": 5.42, "neighbours": 4, "spins": "parallel", "J_meV": 7.8}, {"pair": "Cu–Cu", "distance_Å": 7.67, "neighbours": 4, "spins": "parallel", "J_meV": -7.9}, {"pair": "Cu–Cu", "distance_Å": 8.57, "neighbours": 8, "spins": "opposed", "J_meV": -2.0}, {"pair": "Cu–Cu", "distance_Å": 10.84, "neighbours": 4, "spins": "parallel", "J_meV": 2.7}]}, "structure": {"cell": {"a": 3.833, "c": 3.165}, "sites": [["Ca", "1a", 0, 0, 0], ["Cu", "1d", 0.5, 0.5, 0.5], ["O", "2e", 0, 0.5, 0.5]], "relaxed_in": "r²SCAN", "starting_structure": "a calculated one from the Materials Project"}, "measured": ["The measured magnetic order is antiferromagnetic (quoted by Martinelli et al., arXiv:2110.06666, 2021).", "A real order can be non-collinear, or repeat over a longer distance than any of the few arrangements that are calculated."], "ground_state": {"method": "r²SCAN", "program": "dft", "energy_above_hull_meV_per_atom": 8, "magnetic_order": "antiferromagnetic"}, "notes_on_the_results": {"notes": ["The state that began with all its spins parallel has lost its moments, and lies 39 meV per spin above this order in r²SCAN, which is far less than parallel spins do in the model. So its spins don't follow the model, and none of these values can be relied on.", "In this calculation it is an insulator, with a gap of 0.48 eV. That is judged on a k-mesh, between whose points so narrow a gap may close.", "All of one atom's couplings add up to: Cu +108 meV. In such a sum each counts as positive where it favours this order. The model fades them out between 7 and 14 Å, and each sum is of the faded ones, though the chief couplings are given whole. In the model, parallel spins lie 102 meV per spin above this order, with the structure held.", "In the model this order is stable against every small turn, so no spiral, canting or other order lies lower.", "The magnons are from linear spin-wave theory without anisotropy. The highest magnons lie above this calculation's gap of about 0.48 eV, though the theory assumes that they lie far below the electrons' own excitations. So their bandwidth may be far too high.", "The response is on a k-mesh of 343 points, with a smearing of 0.05 eV.", "On Cu, r²SCAN's magnons are probably too high, as Sr₂CuO₂Cl₂'s are by nearly half.", "The remaining notes are on the crystal's structure and ground state.", "Learned potentials relaxed some other structures of this formula and put them higher, and DFT didn't calculate them, so one may still be lower.", "Without a U, the gap in r²SCAN of a compound with moments on an open d shell can be several times too narrow."]}, "run_times": {"this_property": ["r²SCAN single point (8 atoms, 192 k-points, spin-polarised, light settings): 9 s on 4 vCPUs (Intel Xeon).", "r²SCAN single point with exchange couplings (8 atoms, 7×7×7 k-mesh, spin-polarised): 3.3 min on 4 vCPUs (Intel Xeon).", "UppASD, classical Heisenberg Monte Carlo temperature scan with the model's ground state and spin waves (2 spins and 252 couplings per cell, supercells of some thousands of spins): 2.5 min on 2 vCPUs (AMD EPYC).", "Together these used 19 vCPU-minutes."]}}